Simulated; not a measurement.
{"formula": "K2NaGaF6", "space_group": "Fm-3m", "property": "band gap", "method": {"name": "HSE06, without phonons or spin–orbit coupling, but for the values that name the coupling", "program": "dft"}, "structure": {"cell": {"a": 8.213}, "sites": [["K", "8c", 0.25, 0.25, 0.25], ["Na", "4a", 0, 0, 0], ["Ga", "4b", 0.5, 0.5, 0.5], ["F", "24e", 0.2696, 0, 0]], "relaxed_in": "r²SCAN", "starting_structure": "a calculated one from the Materials Project"}, "values": {"band_gap_eV": 8.71, "gap_type": "direct", "valence_top_at": "Γ", "conduction_bottom_at": "Γ", "least_direct_gap_eV": 8.71, "band_gap_with_spin_orbit_eV": 8.7}, "ground_state": {"method": "r²SCAN", "program": "dft", "energy_above_hull_meV_per_atom": 0, "band_gap_eV": 7.32, "magnetic_order": "none"}, "notes_on_the_results": {"notes": ["The gap with spin–orbit coupling is HSE06's, less the 0.01 eV that the coupling takes from the gap in r²SCAN on this structure."], "on_the_method": {"known_error": "In our tests on 19 halides to which it gave over 6 eV, HSE06 was 2 eV narrower than the measured gap on average."}}, "run_times": {"this_property": ["HSE06 single point (10 atoms, 4×4×4 k-mesh): 7 s on 16 vCPUs (AMD EPYC).", "r²SCAN+SOC single point with band energies (10 atoms, 4×4×4 k-mesh, with a search for the band edges over many further k-points): 6 s on 16 vCPUs (AMD EPYC).", "Together these used 3.5 vCPU-minutes.", "Of these, the runs added for a study of the band edges with spin–orbit coupling (methods run: r²SCAN+SOC) used 96 vCPU-seconds.", "A calculation may also rest on runs that weren't added for it."]}}